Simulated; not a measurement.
{"formula": "LaCu4Zn", "space_group": "F-43m", "property": "orbital make-up of the electronic states", "method": {"name": "r²SCAN, with Löwdin's projections of the states", "program": "our DFT code", "known_error": "In our tests on 61 crystals, our DFT code and VASP agreed within 0.05 eV on a centre and 1 point on a share nine times in ten, but another choice of orbitals often changes a share by 10 to 60% of itself, and typically moves a centre by 0.1 eV, or by 0.3 for an early metal's d and 0.7 for a metal's p."}, "notes": ["Our DFT code projects the states on free atoms' orbitals, made orthogonal by Löwdin's method, and our own script averages over energy, so counts and shares are approximate.", "A shell's centre is the mean energy of the middle 80% of its filled states, over all its element's atoms, and its marks are the means around their 10% and 90% points. Its count includes its share of the bonds, so a formally empty shell has one too.", "In our tests against measurement (in arXiv:1505.05245 and arXiv:2007.11150), r²SCAN put the d states of Zn and Cd 1.6 to 3.2 eV too high.", "Energies are from the Fermi level, and states are counted down to −12 eV, or −17 for La 5d and Zn 3d. A shell may have gaps between its marks, so its centre is a mean and needn't be a level. Weight in a distant band can pull a mark far out, and the centre too.", "Densities of states are of both spins, and are converged to about 5%, except beside narrow peaks and in dips. Those at the Fermi level are averaged over about 0.1 eV, so beside a steep edge they take in its tail.", "The d shell of La is wide enough to take in part of the neighbours' states, so its weight in the filled states and at the Fermi level can be too high.", "The f shell of La is empty in the free atom, so its count is mixed in from other states, and its weight in the filled states and at the Fermi level depends much on the projection."], "caution": "Some of these results are doubtful; see the notes after them.", "values": {"filled_shells": {"La 5d": {"electrons_per_atom": 3.0, "centre_eV": -2.86, "lower_mark_eV": -5.6, "upper_mark_eV": -0.4}, "La 4f": {"electrons_per_atom": 0.2, "centre_eV": -2.02, "lower_mark_eV": -4.2, "upper_mark_eV": -0.2}, "Cu 3d": {"electrons_per_atom": 9.7, "centre_eV": -3.14, "lower_mark_eV": -4.2, "upper_mark_eV": -2.2}, "Zn 3d": {"electrons_per_atom": 10.0, "centre_eV": -7.4, "lower_mark_eV": -7.5, "upper_mark_eV": -7.3}}, "states_at_the_fermi_level_per_eV_per_atom": 0.53, "mean_states_per_eV_per_atom_in_ranges_from_the_fermi_level": {"−1.5 to 0 eV": 0.37, "−0.3 to 0 eV": 0.44, "0 to 0.3 eV": 0.47, "0 to 1.5 eV": 0.3}, "shares_at_the_fermi_level_percent": {"La 5d": 23, "Cu 3d": 17, "La 4f": 5, "the rest": 54}, "states_at_the_fermi_level_per_eV_per_atom_of_its_element": {"La 5d": 0.73, "La 4f": 0.17, "Cu 3d": 0.14, "Zn 3d": 0.004}}, "structure": {"cell": {"a": 7.214}, "sites": [["La", "4a", 0, 0, 0], ["Cu", "16e", 0.6225, 0.6225, 0.6225], ["Zn", "4c", 0.25, 0.25, 0.25]], "relaxed_in": "r²SCAN", "starting_structure": "a calculated one from the Alexandria database"}, "ground_state": {"method": "r²SCAN", "program": "our DFT code", "energy_above_hull_meV_per_atom": 47, "magnetic_order": "none"}, "notes_on_the_results": {"notes": ["Within 1.5 eV of the Fermi level the density of states, per eV and atom and averaged over about 0.1 eV, is highest (0.70) at −0.55 eV. It stays above half of that from −0.88 to −0.33 eV. Within 1.5 eV of the Fermi level it is lowest (0.091) at +0.55 eV.", "The rest of the states lies in shells that aren't named, such as most elements' outer s, or in no orbital, as between the atoms. At the Fermi level it is so large that the named shells are a poor description. Most metals' empty p shells aren't projected on, so their neighbours' counts and shares take in part of that weight."]}, "run_times": {"this_property": ["Our DFT code, r²SCAN single point with density of states (6 atoms, 9×9×9 k-mesh, 16×16×16 k-mesh for the density of states): 29 s on 4 vCPUs (AMD EPYC)."]}}